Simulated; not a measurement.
{"subject": "Segregation of H as an interstitial to the Σ11 (113)[1-10] symmetric tilt boundary of CoSi2 (fluorite)", "series": ["Guests as interstitials at the Σ11 (113)[1-10] symmetric tilt boundary of CoSi2 (fluorite), in which the guest changes", "H as an interstitial at the grain boundaries of CoSi2 (fluorite), in which the boundary changes"], "method": "Plane-wave PAW r²SCAN, at a cutoff of 510 eV, with no spin–orbit coupling, zero-point energy or entropy. The periodic cell has 180 sites and one guest for every 0.94 nm² of the boundary, 8.4 Å from its images. Its size is fixed, and its second boundary, whose atoms are held, is 12.1 Å away. The learned potential PET-MAD proposed forms at the boundary from 66 starts. r²SCAN relaxed 11 of those forms, mostly the likeliest to be lowest. The perfect crystal, in a cell of 96 sites, was searched likewise. Throughout, the perfect crystal included, the guest is an added atom. It may prefer another sort of site, which isn't compared here. A guest beside a vacancy wasn't tried, and a large one may lie lower there. Relaxations ran to 0.015 eV/Å, looser than the program's default, on 4 k-points with a Gaussian smearing of 0.25 eV. Each energy is a single point on 25 k-points, at a smearing of 0.15 eV, with a search for lower electronic states, extrapolated to no smearing. In those the program solves a few k-points and interpolates to the rest, which isn't its default, and the search's trials take a coarser mesh. The other cells' meshes are about as dense. The other methods are such single points on r²SCAN's lowest structures, scaled to their own volume of CoSi2: PBEsol (480 eV, lengths × 0.9993) and RPBE (480 eV, lengths × 1.0144). Neighbours are an element's atoms up to 1.25 times as far as its nearest. A Bader charge is left out where the program warned that the basins are ill-defined. A segregation energy is a form's energy less that of the guest's lowest form in the perfect crystal, so a negative one means that the boundary binds it. Whether the guest would dissolve or precipitate isn't tested.", "known_errors": "In our tests on 6 cases in conducting compounds, twice the area moved the lowest segregation energy by 0.03 eV on average (3% of the mean size, and at most 0.05 eV), and the change in the work of separation by 0.02 eV on average (2% of the mean size, and at most 0.03 eV). Harder searches on other potentials found a form over 0.05 eV lower, in the bulk or at the boundary, in 1 of 20 random cases, and on the faces in 1 of 20. The wider cells were of NiAl, RuAl and TiN, the searches were in those, ZrN and TaN, and neither had a silicide or an antisite. An added guest in a conducting compound has many forms. ", "lab_check": "Too few measurements could be compared to pass or fail our segregation energies in conducting compounds. Against the only one, a loosely measured free energy in NiAl, r²SCAN bound the guest too strongly, by 438% of the measured size.", "clean_boundary": {"method": "r²SCAN", "crystal": "fluorite", "sigma": 11, "disorientation_deg": 50.48, "energy_J_m2": 1.024, "excess_volume_A": 0.06, "work_of_separation_J_m2": 3.26, "roomiest_hole_radius_A": 2.29, "roomiest_hole_radius_in_the_bulk_A": 2.3, "repeat_in_coincidence_cells": 2, "found_by": "A search of 2,272 trials on interatomic potentials, ranked by the learned PET-MAD, varied the grains' slide, the boundary's number of atoms and its repeat, at the crystal's composition. r²SCAN relaxed the lowest candidates, and this is the lowest of those that ended soundly, or the simplest that ties with it."}, "in_the_perfect_crystal": [{"form": "interstitial", "r²SCAN": {"nearest_site_of_the_clean_cell_A": 1.56, "guest_to_neighbours_A": {"Co": [1.45], "Si": [1.99, 1.99, 2.0, 2.0]}, "guest_Voronoi_volume_A3": 8.6, "largest_move_of_the_host_A": 0.11, "guest_Bader_charge_e": -0.3}}], "at_the_boundary": [{"form": "interstitial, on the plane", "such_places_per_nm2": 2.13, "r²SCAN": {"nearest_site_of_the_clean_cell_A": 1.67, "guest_to_neighbours_A": {"Co": [1.52], "Si": [1.78]}, "guest_Voronoi_volume_A3": 11.7, "largest_move_of_the_host_A": 0.16, "guest_Bader_charge_e": -0.4, "segregation_energy_eV": -0.51}}, {"form": "interstitial, on the plane", "such_places_per_nm2": 2.13, "r²SCAN": {"nearest_site_of_the_clean_cell_A": 1.65, "guest_to_neighbours_A": {"Co": [1.53], "Si": [1.77]}, "guest_Voronoi_volume_A3": 11.6, "largest_move_of_the_host_A": 0.15, "guest_Bader_charge_e": -0.42, "segregation_energy_eV": -0.47}}, {"form": "interstitial, 0.2 Å from the plane", "such_places_per_nm2": 2.13, "r²SCAN": {"nearest_site_of_the_clean_cell_A": 1.55, "guest_to_neighbours_A": {"Co": [1.49], "Si": [1.92, 1.93]}, "guest_Voronoi_volume_A3": 9.5, "largest_move_of_the_host_A": 0.1, "segregation_energy_eV": -0.42}}, {"form": "interstitial, on the plane", "such_places_per_nm2": 2.13, "r²SCAN": {"nearest_site_of_the_clean_cell_A": 1.6, "guest_to_neighbours_A": {"Co": [1.57, 1.7], "Si": [1.87, 2.29]}, "guest_Voronoi_volume_A3": 9.1, "largest_move_of_the_host_A": 0.14, "guest_Bader_charge_e": -0.31, "segregation_energy_eV": -0.38}}, {"form": "interstitial, on the plane", "such_places_per_nm2": 2.13, "r²SCAN": {"nearest_site_of_the_clean_cell_A": 2.08, "guest_to_neighbours_A": {"Si": [1.72, 1.73]}, "guest_Voronoi_volume_A3": 11.5, "largest_move_of_the_host_A": 0.36, "segregation_energy_eV": -0.23}}, {"form": "interstitial, 2.7 Å from the plane", "such_places_per_nm2": 2.13, "r²SCAN": {"nearest_site_of_the_clean_cell_A": 1.46, "guest_to_neighbours_A": {"Co": [1.62, 1.87], "Si": [1.68, 1.77]}, "guest_Voronoi_volume_A3": 9.0, "largest_move_of_the_host_A": 0.31, "segregation_energy_eV": -0.16}}], "lowest_form": {"segregation_energy_eV": {"r²SCAN": -0.51, "PBEsol": -0.45, "RPBE": -0.48}, "agreement": "The methods agree on the sign. In r²SCAN, PBEsol and RPBE the boundary binds the guest. They span 0.06 eV, or 12% of the largest."}, "cohesion": {"method": "The cell is parted at the weakest cut that was found for the clean boundary (others may be as weak) by 13 Å of vacuum, with a dipole correction, and relaxed. The change in the work of separation is the guest's energy on the faces less that in its lowest form at the boundary (Rice and Wang's measure), so a positive one strengthens it and a negative one embrittles it. This is ideal brittle parting, with no plasticity, and it matters only as far as the guest gathers there. r²SCAN relaxed 9 of the potential's forms on the faces.", "lab_check": "Too few measurements could be compared to pass or fail our changes to cohesion in conducting compounds. r²SCAN had the right sign for 0 of 2 guests that mechanical tests find to strengthen NiAl's boundaries, or for 2 of 2 with the guest left where the cut finds it. No other compound was checked.", "doubts": ["Some of these results are doubtful; see the notes after them."], "with_the_guest_in_its_lowest_form_on_or_just_under_either_face": {"form": "added, in the outermost plane of a face that ends in Co and Si", "r²SCAN": {"guest_to_neighbours_A": {"Co": [1.65], "Si": [1.66]}, "largest_move_of_the_host_A": 0.16, "guest_Bader_charge_e": -0.54, "change_in_work_function_eV": 0.03, "segregation_energy_eV": -1.41}, "change_in_work_of_separation_eV_per_guest": {"r²SCAN": -0.9, "PBEsol": -0.77, "RPBE": -0.75}, "at_this_coverage": {"r²SCAN": {"J_m2": -0.15, "percent_of_the_clean_work": -4.7}}, "agreement": "The methods agree on the sign. In r²SCAN, PBEsol and RPBE it lowers the work of separation of the boundary. They span 0.15 eV, or 17% of the largest."}, "with_the_guest_left_where_that_cut_finds_it": {"form": "added, in the outermost plane of a face that ends in Co and Si", "r²SCAN": {"guest_to_neighbours_A": {"Co": [1.56], "Si": [1.79]}, "largest_move_of_the_host_A": 0.14, "guest_Bader_charge_e": -0.37, "change_in_work_function_eV": -0.02, "segregation_energy_eV": -1.33}, "change_in_work_of_separation_eV_per_guest": {"r²SCAN": -0.82, "PBEsol": -0.74, "RPBE": -0.72}, "at_this_coverage": {"r²SCAN": {"J_m2": -0.14, "percent_of_the_clean_work": -4.3}}, "agreement": "The methods agree on the sign. In r²SCAN, PBEsol and RPBE it lowers the work of this parting, which isn't the easiest. They span 0.10 eV, or 12% of the largest."}, "notes_on_the_results": {"doubts": ["In r²SCAN, on the faces, the cell without the guest is magnetic, which may be an artefact.", "So its faces are metastable, and the value of a guest that disturbs them is unsure by up to about 0.6 eV."]}}, "structure": {"about": "The lowest form at the boundary, relaxed in r²SCAN, in Å, from the guest outwards. The boundary is normal to z.", "cell": [[9.397, 6.233, 0.0], [-5.638, 6.233, 0.0], [0.0, 0.0, 24.167]], "atoms": "H 0.00 0.00 0.00; Co -1.05 1.10 0.12; Si -1.25 -1.26 0.14; Si 0.79 1.78 -1.43; Si 0.80 1.66 1.56; Si -1.08 0.15 -2.39; Si -1.15 0.01 2.46; Co 2.72 1.26 0.03; Si 0.75 -2.71 -1.03; Si 2.78 -1.16 0.14; Co -1.16 -2.15 -1.98; Co -2.97 -0.39 -1.21; Si 0.76 -2.90 1.21; Co -1.14 -2.29 2.14; Si 2.56 0.19 -2.30; Si 2.63 0.05 2.40; Co 0.75 0.76 -3.47; Si 0.75 -1.53 -3.24; Si -1.13 3.26 1.24; Si -1.11 3.36 -1.02; Co 0.75 0.61 3.57; Si -3.00 1.66 1.60; Si 0.75 -1.67 3.38; Si -3.03 1.87 -1.51; Co 2.67 -2.10 -1.97; Co 2.65 -2.23 2.15; Si -3.01 -2.87 -1.03; Si -3.03 -2.96 1.24; Si 2.65 3.36 1.20; Si 2.64 3.55 -1.02; Co 0.75 3.97 2.14; Co 0.73 4.12 -1.97; Co -3.02 0.75 -3.49; Co 4.51 -0.39 -1.21; Si -3.01 -1.56 -3.31; Co -3.02 0.61 3.60; Si -3.00 -1.67 3.40; Si -1.11 -4.51 -1.37; Si -4.75 -1.16 0.14; Co -4.80 1.23 0.03; Si -1.11 -4.62 1.48; Si -1.14 1.32 -4.75; Si 4.50 1.68 1.59; Si 0.74 3.01 -4.02; Si 4.48 1.88 -1.50; Si 0.62 5.05 0.14; Si 0.75 2.86 4.16; Si -1.13 1.17 4.86; Si -1.14 -3.23 -4.04; Si -4.89 0.06 2.40; Si -4.95 0.21 -2.31; Si -1.13 -3.37 4.17; Si 2.64 1.32 -4.73; Si 0.75 -0.36 -5.54; Si 2.62 1.18 4.84; Co -4.85 -2.07 -1.98; Si 0.75 -0.50 5.66; Co 4.51 0.76 -3.48; Co -4.87 -2.21 2.16; Co 4.51 0.62 3.59; Si 2.63 -3.23 -4.03; Si 4.52 -1.55 -3.30; Si -3.01 2.87 4.15; Si 4.52 -1.66 3.39; Co 0.75 -2.65 -5.22; Co 0.75 -2.80 5.36; Si 2.62 4.58 3.39; Si 2.63 4.72 -3.24; Si -3.01 -0.37 -5.56; Si -3.01 -0.50 5.67; Co 6.33 1.18 0.08; Co -1.13 3.56 -5.25; Co -1.13 3.42 5.36; Co -1.13 -5.46 -3.48; Co -3.01 -2.68 -5.26; Co -1.14 -5.61 3.56; Si 4.51 3.01 -4.03; Co -3.01 -2.81 5.37; Si 4.51 2.87 4.16; Si 6.39 0.04 2.39; Co -1.13 0.21 -6.73; Co 2.63 3.58 -5.21; Si 6.47 0.19 -2.28; Si -1.12 -2.10 -6.44; Co 2.63 3.43 5.36; Si -4.89 1.32 -4.74; Co -1.13 0.06 6.87; Si -4.90 1.18 4.83; Si -1.13 -2.24 6.55; Si 4.51 -0.36 -5.55; Co 2.63 0.22 -6.72; Si 2.63 -2.09 -6.43; Si 4.51 -0.50 5.66; Co 2.63 0.08 6.84; Si 2.63 -2.23 6.54; Si -3.02 -4.92 -4.74; Si 0.75 4.14 -6.43; Si 0.75 4.00 6.55; Si -1.12 2.46 -7.26; Si -1.14 2.32 7.36; Si 0.75 0.78 -7.93; Si 2.62 2.47 -7.24; Si 6.39 1.17 4.85; Si 0.76 0.63 8.06; Si 2.63 2.32 7.35; Si 0.74 -3.76 -7.24; Co -4.89 0.22 -6.73; Si -4.90 -2.09 -6.43; Si 0.76 -3.91 7.36; Co -4.89 0.08 6.83; Si -4.89 -2.23 6.54; Si -3.01 0.77 -7.94; Si -3.02 0.63 8.06; Si -3.01 -3.77 -7.26; Si -6.77 -0.36 -5.54; Si -1.12 -0.93 -8.71; Si -6.78 -0.49 5.65; Si -3.02 -3.91 7.36; Si -1.13 -1.07 8.85; Co 0.75 3.02 -8.53; Co 0.75 2.87 8.61; Si 2.62 -0.93 -8.69; Si 4.51 0.77 -7.93; Co -1.13 -3.21 -8.53; Si 2.62 -1.03 8.78; Si 4.50 0.63 8.06; Co 6.39 0.21 -6.73; Co -1.13 -3.36 8.61; Co 6.39 0.06 6.87; Co 2.63 -3.20 -8.50; Co -3.01 2.88 8.61; Si -1.13 -5.45 -7.93; Si -1.13 -5.60 8.06; Co 0.75 -0.31 -9.95; Si -4.90 -0.93 -8.69; Si 0.75 -2.62 -9.70; Co 4.50 3.03 -8.50; Si -4.90 -1.03 8.78; Co 4.51 2.88 8.61; Co 0.77 -0.46 10.12; Si 0.67 -2.77 9.80; Si 0.76 5.30 -8.71; Si 0.75 5.16 8.85; Co -3.02 -0.37 -9.93; Si -1.13 3.58 -9.69; Si -1.06 3.44 9.79; Si -3.01 -2.65 -9.69; Co -3.04 -0.51 10.10; Si -2.94 -2.79 9.79; Si 2.63 3.61 -9.70; Si 2.55 3.46 9.80; Si 0.74 2.02 -10.60; Co 4.50 -0.37 -9.93; Si 0.74 1.91 10.71; Si -1.15 0.30 -10.88; Co 4.48 -0.51 10.10; Si -3.00 1.97 -10.49; Si -1.14 0.11 11.06; Si -2.99 1.77 10.59; Si 2.64 0.37 -10.85; Si 2.63 0.27 11.06; Co 2.62 -2.19 10.87; Si -1.14 -4.21 -10.60; Si 4.52 1.97 -10.49; Si -1.14 -4.33 10.71; Si 4.53 1.77 10.59; Si -4.88 0.37 -10.85; Co -6.76 -0.31 -9.95; Si 0.88 -1.39 -11.94; Si -4.89 0.27 11.06; Co -4.89 -2.19 10.87; Co -6.74 -0.46 10.12; Co -1.20 2.41 -12.05; Si -3.14 -1.42 -11.94; Co 2.69 2.47 -12.01; Co 0.81 -3.77 -12.01; Si 6.37 0.30 -10.88; Si 6.38 0.11 11.06; Si 4.38 -1.42 -11.94; Co -3.08 -3.82 -12.05; Si 2.76 4.84 -11.94"}, "run_times": ["relaxations with the learned potential PET-MAD, which propose the guest's sites, 3 runs (96 to 180 atoms): 178 to 619 s each on 16 vCPUs (AMD EPYC).", "r²SCAN relaxation, 15 runs (96 to 181 atoms): 70 to 557 s each on 8 vCPUs (AMD EPYC).", "r²SCAN single point, with a search for lower electronic states, in the DFT code, 2 runs (96 to 97 atoms): 477 to 479 s each on 8 vCPUs (AMD EPYC).", "PBEsol stresses of the perfect crystal, for its lattice, in the DFT code (3 atoms): 6 s on 16 vCPUs (AMD EPYC).", "PBEsol single point, with a search for lower electronic states, in the DFT code, 2 runs (96 to 97 atoms): 230 to 275 s each on 8 vCPUs (AMD EPYC).", "RPBE stresses of the perfect crystal, for its lattice, in the DFT code (3 atoms): 6 s on 16 vCPUs (AMD EPYC).", "RPBE single point, with a search for lower electronic states, in the DFT code, 2 runs (96 to 97 atoms): 225 to 246 s each on 8 vCPUs (AMD EPYC).", "r²SCAN single point, with a search for lower electronic states, in the DFT code, 11 runs (180 to 181 atoms): 53 to 111 s each on one H200.", "r²SCAN single point, with a search for lower electronic states, in the DFT code, 4 runs (181 atoms): 68 to 102 s each on one H100.", "PBEsol single point, with a search for lower electronic states, in the DFT code, 3 runs (180 to 181 atoms): 23 to 41 s each on one H200.", "RPBE single point, with a search for lower electronic states, in the DFT code, 5 runs (180 to 181 atoms): 25 to 55 s each on one H200.", "r²SCAN relaxation, 4 runs (180 to 181 atoms): 28 to 36 s each on one H100.", "r²SCAN relaxation, 11 runs (180 to 181 atoms): 15 to 32 s each on one H200.", "PBEsol single point, with a search for lower electronic states, in the DFT code, 2 runs (181 atoms): 40 to 45 s each on one H100."]}